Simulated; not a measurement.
{"material": "amorphous Lu₂O₃ on Si", "family": "amorphous insulators on silicon, germanium and other cubic channels", "design": {"channel": "Si", "host": "Lu", "guest": null, "share": 0.5, "nitrogen": 0}, "what": "one periodic stack of partly crystallised Lu₂O₃ and Si(001), with two interfaces", "formula": "Lu44O82Si88", "method": "A stack is periodic, with two abrupt interfaces on Si(001), and has no native oxide, interlayer, hydrogen or fixed charge. The insulator has just enough extra anions to take the electrons of the faces' cut bonds. The insulator was melted and quenched between the faces by the learned potential PET-MAD, with every mass set to 25 u, under restraints that keep the channel whole, its back bonds free of anions, the anions apart and the film unpolarised. Then r²SCAN relaxed it for up to about eight steps at one k-point, with the channel's inner planes held, and lined up the two sides by the potentials at their atoms. The insulator's edges are medians over 6 cells of the glass alone, which PET-MAD quenched and r²SCAN relaxed. They are from PBE0 with 1/ε∞ of exact exchange, in one snapshot of PET-MAD's zero-point and 300 K vibrations. The channel's edges are HSE06's at r²SCAN's lattice, with the valence edge raised as spin–orbit coupling raises r²SCAN's. The code is our DFT code, but for the channel's lattice and spin–orbit shift and the glass's ε∞, which are VASP's.", "check_against_measurements": {"summary": "This method failed its check, against internal photoemission from one group on 12 channels and photoemission from seven groups on silicon. Between channels, a change in the insulator's conduction edge over the channel's valence edge was 0.68 eV off (root mean square), where 0.5 was allowed and predicting no change gives 0.70. A change of insulator was 0.69 eV off for electrons, against 0.64, and 0.87 for holes, against 0.92. Without silica, both were about twice as far off as predicting no change. Against internal photoemission, the conduction edges of insulators other than silica lay 0.5 eV too low on silicon, on average, and 0.5 eV too high on germanium. Barriers for holes were 0.7 eV too high on average, and Al₂O₃'s and HfO₂'s on silicon 0.9 to 2.3 eV too high. Nine of the alloy channels weren't compared, SiGe among them. The channel's gap, which the barrier for electrons subtracts, is unchecked, as are the density, the permittivity and the bonds.", "properties": {}}, "caveats": ["The potential feels no long-range field, and it sets where the ions near the interface end up, and so the interface's dipole. Melting eight pairs again in r²SCAN moved their mean barriers by up to 0.7 eV, and the standard errors leave that out.", "A stack has a gap if r²SCAN gives it over 0.3 eV at its one k-point. The others are averaged in, and the mean is unsound if they are the majority.", "By our own rule, a cell is partly crystallised if its cations' strongest Bragg peak is over half a perfect crystal's. Glassy ones have 0.15 to 0.4 of it, and some lie between.", "The hybrid's gaps of these glasses can miss those of real films by about 2 eV either way. Silica's is 9.9 eV against a measured 8.9 (Afanas'ev and Stesmans, 2000)."], "against_photoemission": "In this design's mean, the insulator's conduction edge over the channel's valence edge is 0.21 eV below one group's measured value, and the barrier for holes is 0.30 eV above what follows from that group's gap of the insulator.", "this_stack": {"electron_barrier_ev": 1.564, "hole_barrier_ev": 2.814, "r2scan_gap_at_one_k_point_ev": 1.267}, "mean_of_all_stacks": {"electron_barrier_ev": 1.777, "hole_barrier_ev": 2.6, "percent_with_a_gap": 90.0}, "partly_crystallised": true, "strongest_bragg_peak_of_the_cations": 0.501, "mean_atom_of_the_channel_faces": {"bonds_to_insulator_anions": 2.0, "bonds_to_insulator_cations": 0.0, "bonds_along_the_face": 0.0, "share_with_under_four_bonds": 0.0}, "largest_force_left_ev_angstrom": 0.061, "quench_ps": 14.1, "structure_from_learned_potential": {"lattice_angstrom": [[10.88, 0.0, 0.0], [0.0, 10.88, 0.0], [0.0, 0.0, 30.019]], "sites_fractional": [["Si", 0.0183, 0.0173, 0.4584], ["Si", 0.2246, 0.2281, 0.4535], ["Si", 0.9833, 0.4758, 0.4492], ["Si", 0.2767, 0.7606, 0.4548], ["Si", 0.4817, 0.9728, 0.455], ["Si", 0.7771, 0.2681, 0.4547], ["Si", 0.515, 0.5284, 0.4539], ["Si", 0.731, 0.7239, 0.4522], ["Si", 0.1236, 0.3672, 0.4055], ["Si", 0.3742, 0.1207, 0.4111], ["Si", 0.1243, 0.8702, 0.4132], ["Si", 0.3786, 0.6273, 0.4057], ["Si", 0.6225, 0.3733, 0.4123], ["Si", 0.8802, 0.1233, 0.4094], ["Si", 0.6232, 0.8692, 0.4084], ["Si", 0.872, 0.6194, 0.4067], ["Si", 0.9975, 0.2462, 0.361], ["Si", 0.247, 0.9971, 0.3647], ["Si", 0.0001, 0.7497, 0.3644], ["Si", 0.2499, 0.4989, 0.3629], ["Si", 0.4987, 0.2483, 0.3652], ["Si", 0.7494, 0.9992, 0.3645], ["Si", 0.501, 0.7514, 0.3607], ["Si", 0.7458, 0.4945, 0.3628], ["Si", 0.125, 0.125, 0.3171], ["Si", 0.375, 0.375, 0.3171], ["Si", 0.125, 0.625, 0.3171], ["Si", 0.375, 0.875, 0.3171], ["Si", 0.625, 0.125, 0.3171], ["Si", 0.875, 0.375, 0.3171], ["Si", 0.625, 0.625, 0.3171], ["Si", 0.875, 0.875, 0.3171], ["Si", 0.0, 0.0, 0.2718], ["Si", 0.25, 0.25, 0.2718], ["Si", 0.0, 0.5, 0.2718], ["Si", 0.25, 0.75, 0.2718], ["Si", 0.5, 0.0, 0.2718], ["Si", 0.75, 0.25, 0.2718], ["Si", 0.5, 0.5, 0.2718], ["Si", 0.75, 0.75, 0.2718], ["Si", 0.125, 0.375, 0.2265], ["Si", 0.375, 0.125, 0.2265], ["Si", 0.125, 0.875, 0.2265], ["Si", 0.375, 0.625, 0.2265], ["Si", 0.625, 0.375, 0.2265], ["Si", 0.875, 0.125, 0.2265], ["Si", 0.625, 0.875, 0.2265], ["Si", 0.875, 0.625, 0.2265], ["Si", 0.0, 0.25, 0.1812], ["Si", 0.25, 0.0, 0.1812], ["Si", 0.0, 0.75, 0.1812], ["Si", 0.25, 0.5, 0.1812], ["Si", 0.5, 0.25, 0.1812], ["Si", 0.75, 0.0, 0.1812], ["Si", 0.5, 0.75, 0.1812], ["Si", 0.75, 0.5, 0.1812], ["Si", 0.125, 0.125, 0.1359], ["Si", 0.375, 0.375, 0.1359], ["Si", 0.125, 0.625, 0.1359], ["Si", 0.375, 0.875, 0.1359], ["Si", 0.625, 0.125, 0.1359], ["Si", 0.875, 0.375, 0.1359], ["Si", 0.625, 0.625, 0.1359], ["Si", 0.875, 0.875, 0.1359], ["Si", 0.0016, 0.0015, 0.0914], ["Si", 0.251, 0.2498, 0.0901], ["Si", 0.9995, 0.5004, 0.0899], ["Si", 0.2514, 0.7499, 0.0875], ["Si", 0.4966, 0.004, 0.0889], ["Si", 0.7461, 0.2545, 0.0878], ["Si", 0.4966, 0.5027, 0.0874], ["Si", 0.75, 0.7489, 0.0929], ["Si", 0.1337, 0.3832, 0.0452], ["Si", 0.3672, 0.1245, 0.0407], ["Si", 0.1207, 0.8762, 0.0439], ["Si", 0.3776, 0.6328, 0.0381], ["Si", 0.616, 0.3754, 0.0389], ["Si", 0.8859, 0.1343, 0.0462], ["Si", 0.6342, 0.8795, 0.0488], ["Si", 0.8649, 0.6209, 0.0462], ["Si", 0.0238, 0.2485, 0.0], ["Si", 0.2179, 0.0185, 0.9955], ["Si", 0.9717, 0.7641, 0.0037], ["Si", 0.2645, 0.4864, 0.9933], ["Si", 0.4652, 0.2681, 0.9924], ["Si", 0.7805, 0.9867, 0.0059], ["Si", 0.5338, 0.7506, 0.9985], ["Si", 0.7245, 0.5245, 0.9954], ["Lu", 0.5664, 0.2073, 0.5399], ["O", 0.7086, 0.8718, 0.8834], ["O", 0.0847, 0.5025, 0.8594], ["O", 0.8796, 0.9001, 0.6933], ["Lu", 0.9027, 0.7092, 0.7196], ["O", 0.0526, 0.1471, 0.6822], ["O", 0.4124, 0.4185, 0.7207], ["O", 0.7185, 0.677, 0.6897], ["O", 0.6195, 0.5543, 0.885], ["O", 0.6188, 0.5106, 0.7745], ["Lu", 0.2065, 0.8285, 0.7327], ["Lu", 0.2389, 0.7958, 0.5625], ["O", 0.6828, 0.4125, 0.6838], ["O", 0.584, 0.734, 0.821], ["Lu", 0.0616, 0.3068, 0.6363], ["O", 0.2034, 0.0596, 0.8595], ["Lu", 0.7762, 0.5412, 0.6399], ["O", 0.4192, 0.1023, 0.5702], ["Lu", 0.9266, 0.426, 0.551], ["O", 0.9006, 0.5154, 0.7821], ["O", 0.2656, 0.6753, 0.6158], ["O", 0.8988, 0.9667, 0.6022], ["O", 0.8477, 0.7496, 0.7902], ["Lu", 0.0165, 0.6636, 0.8218], ["O", 0.3708, 0.383, 0.9792], ["Lu", 0.737, 0.9359, 0.6461], ["O", 0.7468, 0.2121, 0.504], ["O", 0.8501, 0.0193, 0.7953], ["O", 0.7717, 0.3822, 0.8454], ["O", 0.6287, 0.6385, 0.9802], ["Lu", 0.3697, 0.0654, 0.6435], ["O", 0.1981, 0.979, 0.5849], ["Lu", 0.2334, 0.5022, 0.7386], ["O", 0.609, 0.3719, 0.5776], ["Lu", 0.6412, 0.3643, 0.8998], ["Lu", 0.3707, 0.3819, 0.6468], ["O", 0.5497, 0.0239, 0.4993], ["O", 0.3013, 0.8527, 0.7978], ["O", 0.638, 0.2577, 0.7701], ["Lu", 0.2208, 0.1569, 0.5587], ["O", 0.8951, 0.2552, 0.7614], ["O", 0.862, 0.3472, 0.6153], ["O", 0.2358, 0.6893, 0.5007], ["Lu", 0.4733, 0.3687, 0.7939], ["O", 0.2202, 0.2989, 0.891], ["O", 0.8836, 0.644, 0.8778], ["Lu", 0.3707, 0.1903, 0.8769], ["O", 0.9354, 0.5481, 0.6761], ["O", 0.8721, 0.8732, 0.985], ["O", 0.0733, 0.7615, 0.6831], ["Lu", 0.0759, 0.1693, 0.9067], ["O", 0.1259, 0.6632, 0.7618], ["Lu", 0.7805, 0.1921, 0.8232], ["O", 0.5019, 0.2095, 0.9437], ["O", 0.3296, 0.51, 0.8052], ["Lu", 0.9053, 0.0753, 0.7265], ["O", 0.4403, 0.7665, 0.5702], ["Lu", 0.5103, 0.5458, 0.5684], ["Lu", 0.4107, 0.7584, 0.6492], ["Lu", 0.8717, 0.7824, 0.5577], ["O", 0.703, 0.8226, 0.5882], ["O", 0.6247, 0.6245, 0.4699], ["O", 0.1882, 0.4469, 0.6699], ["O", 0.459, 0.3692, 0.8673], ["Lu", 0.0138, 0.3649, 0.8093], ["O", 0.9626, 0.0078, 0.8972], ["Lu", 0.5534, 0.5662, 0.7099], ["O", 0.5078, 0.8314, 0.9536], ["O", 0.094, 0.4619, 0.5822], ["O", 0.9924, 0.3124, 0.9519], ["O", 0.2545, 0.9648, 0.9476], ["Lu", 0.9826, 0.5178, 0.9245], ["O", 0.2693, 0.9021, 0.668], ["Lu", 0.8755, 0.1042, 0.5537], ["O", 0.1963, 0.5253, 0.9471], ["Lu", 0.9005, 0.8318, 0.9086], ["O", 0.047, 0.5091, 0.4964], ["O", 0.5062, 0.5719, 0.6397], ["O", 0.3551, 0.4421, 0.579], ["Lu", 0.74, 0.5793, 0.8293], ["O", 0.3681, 0.0851, 0.7218], ["O", 0.0997, 0.0034, 0.7576], ["Lu", 0.4132, 0.0094, 0.7972], ["O", 0.0527, 0.7666, 0.5884], ["Lu", 0.5973, 0.0239, 0.9151], ["O", 0.442, 0.4958, 0.4994], ["O", 0.644, 0.1682, 0.8719], ["Lu", 0.5536, 0.7274, 0.8937], ["O", 0.4989, 0.2206, 0.6579], ["O", 0.0025, 0.7023, 0.9554], ["O", 0.8766, 0.3783, 0.4698], ["Lu", 0.0655, 0.9189, 0.639], ["O", 0.8021, 0.7793, 0.4933], ["O", 0.5862, 0.9839, 0.7681], ["Lu", 0.6864, 0.2615, 0.6345], ["O", 0.4409, 0.9835, 0.869], ["O", 0.8451, 0.5895, 0.5746], ["Lu", 0.0928, 0.6086, 0.6348], ["Lu", 0.0328, 0.002, 0.8285], ["O", 0.3858, 0.6912, 0.7227], ["O", 0.3785, 0.1972, 0.8048], ["Lu", 0.713, 0.8806, 0.8085], ["Lu", 0.2642, 0.88, 0.8833], ["O", 0.0763, 0.821, 0.8579], ["O", 0.7852, 0.4656, 0.9509], ["O", 0.3737, 0.8716, 0.4713], ["O", 0.1312, 0.1171, 0.4719], ["O", 0.7243, 0.0553, 0.9641], ["Lu", 0.2834, 0.4827, 0.8794], ["O", 0.5238, 0.9333, 0.6407], ["O", 0.1186, 0.1335, 0.9826], ["O", 0.2613, 0.2923, 0.5013], ["O", 0.9786, 0.2032, 0.8455], ["O", 0.0281, 0.2203, 0.5664], ["Lu", 0.1927, 0.1639, 0.7349], ["Lu", 0.7709, 0.3968, 0.7467], ["Lu", 0.4038, 0.6895, 0.8018], ["O", 0.1547, 0.3374, 0.7627], ["O", 0.7359, 0.115, 0.6842], ["O", 0.3625, 0.6949, 0.874], ["O", 0.684, 0.1071, 0.5838], ["Lu", 0.234, 0.4832, 0.5265], ["Lu", 0.5656, 0.1369, 0.722], ["O", 0.247, 0.2264, 0.6254], ["Lu", 0.5485, 0.9246, 0.5664], ["O", 0.9555, 0.9838, 0.5056]]}, "structure_after_r2scan": {"lattice_angstrom": [[10.88, 0.0, 0.0], [0.0, 10.88, 0.0], [0.0, 0.0, 30.019]], "sites_fractional": [["Si", 0.019, 0.0176, 0.4597], ["Si", 0.2276, 0.2257, 0.453], ["Si", 0.9829, 0.476, 0.449], ["Si", 0.2766, 0.7597, 0.4553], ["Si", 0.481, 0.9706, 0.454], ["Si", 0.7777, 0.2688, 0.4549], ["Si", 0.5125, 0.5258, 0.4529], ["Si", 0.7226, 0.7265, 0.4538], ["Si", 0.1235, 0.3664, 0.406], ["Si", 0.3752, 0.1199, 0.4103], ["Si", 0.123, 0.8695, 0.4141], ["Si", 0.3774, 0.6275, 0.4054], ["Si", 0.6225, 0.3719, 0.4124], ["Si", 0.8813, 0.1237, 0.4103], ["Si", 0.6213, 0.8686, 0.4075], ["Si", 0.8711, 0.6238, 0.4092], ["Si", 0.9973, 0.2456, 0.361], ["Si", 0.2461, 0.9959, 0.3646], ["Si", 0.9993, 0.7497, 0.3646], ["Si", 0.2493, 0.4984, 0.3627], ["Si", 0.4992, 0.2482, 0.3645], ["Si", 0.75, 0.9994, 0.3645], ["Si", 0.5001, 0.7506, 0.3601], ["Si", 0.7472, 0.4967, 0.3636], ["Si", 0.125, 0.125, 0.3171], ["Si", 0.375, 0.375, 0.3171], ["Si", 0.125, 0.625, 0.3171], ["Si", 0.375, 0.875, 0.3171], ["Si", 0.625, 0.125, 0.3171], ["Si", 0.875, 0.375, 0.3171], ["Si", 0.625, 0.625, 0.3171], ["Si", 0.875, 0.875, 0.3171], ["Si", 0.0, 0.0, 0.2718], ["Si", 0.25, 0.25, 0.2718], ["Si", 0.0, 0.5, 0.2718], ["Si", 0.25, 0.75, 0.2718], ["Si", 0.5, 0.0, 0.2718], ["Si", 0.75, 0.25, 0.2718], ["Si", 0.5, 0.5, 0.2718], ["Si", 0.75, 0.75, 0.2718], ["Si", 0.125, 0.375, 0.2265], ["Si", 0.375, 0.125, 0.2265], ["Si", 0.125, 0.875, 0.2265], ["Si", 0.375, 0.625, 0.2265], ["Si", 0.625, 0.375, 0.2265], ["Si", 0.875, 0.125, 0.2265], ["Si", 0.625, 0.875, 0.2265], ["Si", 0.875, 0.625, 0.2265], ["Si", 0.0, 0.25, 0.1812], ["Si", 0.25, 0.0, 0.1812], ["Si", 0.0, 0.75, 0.1812], ["Si", 0.25, 0.5, 0.1812], ["Si", 0.5, 0.25, 0.1812], ["Si", 0.75, 0.0, 0.1812], ["Si", 0.5, 0.75, 0.1812], ["Si", 0.75, 0.5, 0.1812], ["Si", 0.125, 0.125, 0.1359], ["Si", 0.375, 0.375, 0.1359], ["Si", 0.125, 0.625, 0.1359], ["Si", 0.375, 0.875, 0.1359], ["Si", 0.625, 0.125, 0.1359], ["Si", 0.875, 0.375, 0.1359], ["Si", 0.625, 0.625, 0.1359], ["Si", 0.875, 0.875, 0.1359], ["Si", 0.0015, 0.0023, 0.0914], ["Si", 0.2514, 0.2494, 0.0903], ["Si", 0.0005, 0.5006, 0.0904], ["Si", 0.2511, 0.7506, 0.0877], ["Si", 0.4973, 0.0032, 0.0893], ["Si", 0.7469, 0.2536, 0.0882], ["Si", 0.4975, 0.502, 0.0871], ["Si", 0.7501, 0.749, 0.0932], ["Si", 0.1345, 0.3845, 0.0458], ["Si", 0.3687, 0.1239, 0.0411], ["Si", 0.1214, 0.8783, 0.0438], ["Si", 0.3785, 0.6344, 0.0384], ["Si", 0.6192, 0.3733, 0.0388], ["Si", 0.8865, 0.1356, 0.0462], ["Si", 0.6336, 0.879, 0.049], ["Si", 0.8691, 0.623, 0.0469], ["Si", 0.0256, 0.2511, 0.0006], ["Si", 0.2185, 0.0214, 0.9957], ["Si", 0.9719, 0.7681, 0.0036], ["Si", 0.2668, 0.4869, 0.9945], ["Si", 0.4662, 0.2671, 0.9931], ["Si", 0.7798, 0.9871, 0.0071], ["Si", 0.5361, 0.7489, 0.9985], ["Si", 0.73, 0.5256, 0.9976], ["Lu", 0.5677, 0.202, 0.539], ["O", 0.7153, 0.8842, 0.8801], ["O", 0.0951, 0.5148, 0.8584], ["O", 0.8819, 0.9193, 0.691], ["Lu", 0.8886, 0.7341, 0.7183], ["O", 0.0537, 0.1465, 0.6766], ["O", 0.4238, 0.4284, 0.7182], ["O", 0.7025, 0.7212, 0.6922], ["O", 0.6305, 0.5743, 0.8824], ["O", 0.6439, 0.5249, 0.7706], ["Lu", 0.2087, 0.8433, 0.733], ["Lu", 0.2351, 0.7855, 0.5652], ["O", 0.6925, 0.4388, 0.676], ["O", 0.5793, 0.7518, 0.8162], ["Lu", 0.0695, 0.2986, 0.6275], ["O", 0.2098, 0.0754, 0.8592], ["Lu", 0.7431, 0.6058, 0.6357], ["O", 0.4257, 0.0917, 0.5695], ["Lu", 0.9168, 0.4405, 0.5496], ["O", 0.9183, 0.5317, 0.7798], ["O", 0.2599, 0.687, 0.6246], ["O", 0.8994, 0.9728, 0.6007], ["O", 0.8556, 0.7652, 0.7898], ["Lu", 0.0303, 0.6752, 0.8203], ["O", 0.3719, 0.3824, 0.981], ["Lu", 0.7351, 0.9548, 0.6449], ["O", 0.7478, 0.213, 0.5042], ["O", 0.8537, 0.0372, 0.7938], ["O", 0.7861, 0.4017, 0.8468], ["O", 0.6308, 0.6351, 0.9837], ["Lu", 0.3788, 0.0724, 0.643], ["O", 0.1994, 0.9686, 0.5846], ["Lu", 0.2482, 0.5023, 0.7393], ["O", 0.5974, 0.3734, 0.575], ["Lu", 0.6577, 0.3863, 0.9005], ["Lu", 0.3705, 0.3871, 0.6448], ["O", 0.5507, 0.0208, 0.4982], ["O", 0.3015, 0.8761, 0.7979], ["O", 0.6586, 0.2828, 0.7675], ["Lu", 0.2304, 0.1387, 0.5537], ["O", 0.9093, 0.2744, 0.7577], ["O", 0.868, 0.3071, 0.6015], ["O", 0.2366, 0.6864, 0.5012], ["Lu", 0.4989, 0.3869, 0.7987], ["O", 0.2273, 0.3115, 0.891], ["O", 0.8956, 0.6543, 0.8762], ["Lu", 0.3804, 0.2046, 0.8782], ["O", 0.9083, 0.5752, 0.6739], ["O", 0.872, 0.8764, 0.9847], ["O", 0.0707, 0.769, 0.6883], ["Lu", 0.0816, 0.1812, 0.906], ["O", 0.1698, 0.6703, 0.7688], ["Lu", 0.7862, 0.2138, 0.8205], ["O", 0.4982, 0.2059, 0.9444], ["O", 0.3484, 0.5143, 0.8051], ["Lu", 0.9057, 0.0927, 0.7246], ["O", 0.4387, 0.7649, 0.5701], ["Lu", 0.5084, 0.5552, 0.5646], ["Lu", 0.416, 0.7686, 0.6505], ["Lu", 0.8732, 0.7984, 0.5568], ["O", 0.7081, 0.8101, 0.5949], ["O", 0.621, 0.621, 0.4712], ["O", 0.1857, 0.4416, 0.6713], ["O", 0.4701, 0.3861, 0.8716], ["Lu", 0.0258, 0.3766, 0.8082], ["O", 0.9675, 0.0206, 0.8967], ["Lu", 0.5551, 0.5791, 0.7107], ["O", 0.5121, 0.8261, 0.953], ["O", 0.0835, 0.4691, 0.5836], ["O", 0.9948, 0.318, 0.9528], ["O", 0.2541, 0.9671, 0.9478], ["Lu", 0.989, 0.5272, 0.9234], ["O", 0.2711, 0.9179, 0.6704], ["Lu", 0.8798, 0.1223, 0.5561], ["O", 0.2002, 0.5286, 0.9481], ["Lu", 0.9076, 0.8425, 0.9067], ["O", 0.0468, 0.5103, 0.4963], ["O", 0.5264, 0.5924, 0.637], ["O", 0.347, 0.4699, 0.5805], ["Lu", 0.7532, 0.5949, 0.8269], ["O", 0.3718, 0.1034, 0.7228], ["O", 0.1008, 0.0182, 0.7555], ["Lu", 0.4204, 0.0276, 0.7958], ["O", 0.0458, 0.7624, 0.5915], ["Lu", 0.6091, 0.0399, 0.912], ["O", 0.4354, 0.4936, 0.4979], ["O", 0.6595, 0.1896, 0.8728], ["Lu", 0.5545, 0.7443, 0.8892], ["O", 0.501, 0.2321, 0.6565], ["O", 0.0047, 0.7085, 0.9551], ["O", 0.8743, 0.3817, 0.4705], ["Lu", 0.0653, 0.9239, 0.6401], ["O", 0.7725, 0.794, 0.4972], ["O", 0.5942, 0.0091, 0.7671], ["Lu", 0.6883, 0.2809, 0.6316], ["O", 0.449, 0.9945, 0.8691], ["O", 0.8316, 0.5983, 0.5712], ["Lu", 0.0862, 0.6081, 0.639], ["Lu", 0.0376, 0.0182, 0.8269], ["O", 0.3965, 0.7028, 0.7219], ["O", 0.4119, 0.2157, 0.8073], ["Lu", 0.7153, 0.8956, 0.806], ["Lu", 0.2684, 0.8942, 0.8817], ["O", 0.0793, 0.8368, 0.8566], ["O", 0.7915, 0.475, 0.9515], ["O", 0.3733, 0.8709, 0.4717], ["O", 0.1373, 0.1128, 0.4731], ["O", 0.7192, 0.0573, 0.9665], ["Lu", 0.2911, 0.4949, 0.8793], ["O", 0.5258, 0.9387, 0.6386], ["O", 0.1207, 0.1376, 0.9826], ["O", 0.2716, 0.2876, 0.5006], ["O", 0.9843, 0.2172, 0.8443], ["O", 0.0532, 0.2112, 0.5625], ["Lu", 0.1916, 0.1743, 0.7287], ["Lu", 0.7952, 0.4216, 0.7374], ["Lu", 0.3929, 0.7051, 0.7999], ["O", 0.17, 0.3394, 0.7644], ["O", 0.7366, 0.1353, 0.6837], ["O", 0.3609, 0.7063, 0.8726], ["O", 0.6833, 0.104, 0.5845], ["Lu", 0.2332, 0.4779, 0.5244], ["Lu", 0.5691, 0.1654, 0.7226], ["O", 0.2576, 0.229, 0.6205], ["Lu", 0.5537, 0.9189, 0.5648], ["O", 0.9556, 0.9848, 0.5072]]}, "definitions": "The barrier for holes is the channel's valence edge less the insulator's, and that for electrons is the insulator's conduction edge less the channel's. By our own rule, the glass's valence edge passes over one filled level for every 20 anions, which in oxides usually puts it 0.2 to 0.7 eV under the highest, and with nitrogen can put it further. Its conduction edge passes over up to as many empty levels that are spread over fewer than ten atoms.", "run_times": ["r²SCAN and HSE06 on the channel's crystal in our DFT code (8 atoms): 26 s on 16 vCPUs (Intel Xeon).", "melt, quench and vibrations of the glass with PET-MAD, 6 runs (100 atoms): 776 to 1,995 s each on 4 vCPUs (AMD EPYC, Intel Xeon).", "r²SCAN relaxation of the glass in our DFT code, 6 runs (100 atoms): 135 to 831 s each on 16 vCPUs (AMD EPYC).", "levels of the glass in our DFT code, once with HSE06 and twice with dielectric-dependent PBE0, 6 runs (100 atoms): 531 to 915 s each on 16 vCPUs (AMD EPYC, Intel Xeon).", "melt and quench of the insulator on the channel with PET-MAD, 10 runs (214 atoms): 497 to 2,232 s each on 16 vCPUs (AMD EPYC, Intel Xeon).", "r²SCAN relaxation of the stack in our DFT code, 10 runs (214 atoms): 142 to 406 s each on 16 vCPUs (Intel Xeon)."]}